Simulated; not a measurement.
{"film": "Ir", "face": "Ir(111)", "precursor": "IrCp(CO)2", "co_reactants": ["(CH3)3CNH2"], "abbreviations": {"CpH": "cyclopentadiene, C5H6", "Cp": "cyclopentadienyl, C5H5"}, "about": "A calculated cycle of thermal atomic layer deposition (ALD), in growth on one face of the film itself, so it says nothing of nucleation on another material. Its values are calculated, and use a measurement only where they say so. The precursor and the process may never have been tried, and volatility wasn't calculated. * marks an adsorbed species, (g) a gas and (s) a solid. Formulas show which atoms are joined, and no multiple bonds.", "caveat": "In rev-vdW-DF2's tests of this slab with Cl, CO and an adatom, a finer k-mesh than the energies' moved an energy of adsorption by up to 0.02 eV (1.0%), a wider cell (where the site was the same) by 0.05 eV (2.3%), and more held layers by 0.06 eV (2.9%), where the percentages are of those energies' mean size.", "series": ["Thermal ALD on Ir(111) with (CH3)3CNH2, in which the metal's precursor changes", "Thermal ALD on Ir(111) from IrCp(CO)2, in which the co-reactant changes", "Thermal ALD from IrCp(CO)2 and (CH3)3CNH2, in which the film or its face changes"], "conditions": "IrCp(CO)2 at 10 Pa for 2 s, then (CH3)3CNH2 at 100 Pa for 10 s, each followed by 5 s in vacuum.", "method": {"slab": "The slab was cut from the crystal at rev-vdW-DF2's lattice (a = 3.859 Å), and is 11.1 Å thick, with its lowest 67% of atoms held.", "dft": "Plane-wave PAW DFT in our DFT code. Each adsorbed fragment and each step was calculated alone on a slab about 11 to 14 Å wide. Learned potentials proposed poses and paths, and rev-vdW-DF2 gave the structures and the adsorbates' harmonic vibrations. r²SCAN+rVV10, optB88-vdW and RPBE are single points on those. optB88-vdW is close kin to rev-vdW-DF2, so their agreement shows little. RPBE has no dispersion, and can leave a molecule unbound on those structures, which acts as a false barrier to its landing, so its kinetics means little for bulky precursors.", "network": "The steps were listed by rule: the loss of each ligand, the scissions of small fragments, chosen transfers of H and of ligands, and the ways to volatile products. A step outside that list may be faster. A metal complex or silane that any of our cycles doses is taken only in the pose in which it lands, even where a step makes it on the face. Some have a form that is lower by 0.2 to about 2 eV, so such a step can be far too slow. A larger ligand breaks down only by the one or two routes that a rough search with the learned potential PET-MAD found easiest, and takes H in one order. That choice matters: for one Ru precursor, adding other cycles' carbon fragments cut the growth 7 to 600 times, and the precursor's own deposition thousands of times.", "rates": "Harmonic transition-state theory, on the adsorbates' own modes less a saddle's lowest, with those under 50 cm⁻¹ raised to that, and ideal gases with their full entropy. There's no tunnelling, and equivalent paths count once. Diffusion and a molecule's landing in its adsorbed state are assumed to have no barrier. An atom joins or leaves a solid, with no barrier, as a bare adatom. On a flat face a lone one usually lies well above the solid, so the last ligand may leave more easily at a real step or island. A metal atom can also do so with one of the face's O, as at a kink, and in a further run with one halogen. Either can give etching, which may or may not be real. Where DFT's layers of a compound film's own elements, or of Al or Zn, gather into islands, atoms also pass straight between those and the solids, which can speed etching as well as growth, though a step's values are a lone adatom's. Other atoms first have to leave theirs.", "simulation": "Our own mean-field rate equations, with 15 sites a nm² and nothing fitted to measurements, ran from the clean face for up to 100 cycles. Residues can go on building up for thousands, so even a growth that isn't marked as still changing may later fall, or stop. By-products never return, one with a metal, Si or B but no C or H leaves no faster than its vapour pressure in that functional allows (where it isn't also a reactant, and the calculated solids and 100 Pa of O2 can make it up; RPBE's is often many powers of ten above the others', and can give false etching), and the face keeps its structure. In a cycle, residues stay on top and block the face, and a solid that their chemical potentials favour is only noted. The precursor was also run by itself, on the steps that all its cycles on this face share, and once more with its metal's carbides, nitrides, oxides and phosphides free to grow and one atomic layer of the film within reach. Any carbon of its own can also become graphite, with no barrier, in a third such run, and in no other. In those three its own O, and its N except on a nitride, are crowded as its other fragments are. No other solid has a surface of its own, so the model can miss the growth of an oxide that ends a real window. The cycles ended sooner only where they repeated exactly, or were very slow to integrate. Any others are marked as still changing if their deposit varied by over 5% plus 0.005 atoms a nm² in the last 30, unless they swing. A swing's mean can depend on the time steps. Bare foreign adatoms that are under 1e-20 a site name no solid, unless the face also holds islands of them, or bare carbon chains.", "crowding": "A fragment's binding weakens as in DFT's layers of it, or of one with the same two or more atoms other than H, and steeply beyond the densest, which a small cell can make too sharp for a large ligand. Any other, and NH3, is raised by the layer's spreading pressure times its van der Waals footprint, and if it's volatile by at most its binding. Any attraction in DFT's layers is left out, unless single atoms gather into islands. A gas with a calculated vapour pressure counts as volatile above 1e-4 Pa, a sharp switch that can itself start or stop the growth. Only this cycle's own layers lend their curves, so another cycle on this face may crowd the same fragment differently. A molecule that may lie on top of the layer takes almost no room, so one that evaporates slowly can pile up past a layer. A metal complex's saddle is raised as its reactants are, and any other by the mean of its two sides. There are no hydrogen bonds between unlike species, so NH3 and H2O are hindered too much. In 5678 of our rev-vdW-DF2 calculations of a fragment or a saddle in a layer of another, made after this rule was chosen, the mean rise was 0.52 eV, and 0.80 eV by this rule, whose mean error was 0.50 eV (77% of the rises' mean size). 40% of those layers were of O, CO, Cl or F, and 75% on pure metals. A full layer can jam, since a step's products need their whole size in it, which can give a false lack of growth. Growth can be very sensitive to those sizes: making one residue 7% smaller cut one cycle's a hundredfold, and giving fragments that differ only in H their own sizes, in place of one, moved some onsets by over 200 K, in several functionals alike. The model also assumes that H crowds only H, that bare metal atoms crowd only each other, that a co-reactant's own O, N, halogen, Si, B, Al or Zn species crowd only each other (but for O beside a halide or oxide precursor), and that all the rest crowd each other. In DFT's layers those groups do crowd each other. The assumption stands in for a real layer's defects and for reactions on top of it, so the groups' amounts can add up to more than a real face holds. One further run has a single group. Where a layer was calculated in two cells, and its lone fragment binds more strongly in the wider one than in the narrower, that gain is left out, as is any smaller repulsion."}, "checks_against_measurements": ["This model missed our pass mark against published processes (70% of each outcome right, and temperatures within 50 K, better than guessing their median and 75% in order). So did an earlier version, whose cases guided its changes. It ran at its own doses, on flat faces, and is fitted to no case, but wasn't built blind to any. Growth counted, self-limited or not, at any temperature that the paper tried, unless one foreign solid stayed favoured. The figures are rev-vdW-DF2's. Its new cases are too few for a pass. Of 6 processes that grew the metal, it grew it in 3, but all of those are just old cases with one more dose. In 6 that grew an oxide or a nitride, it grew no metal, but nothing else either. For 7 precursors, its temperatures of decomposition were a mean 219 K from the published ones (42% of the absolute temperature; +162 K with its sign), or 120 K (23%; +40 K) if their carbon can become graphite, against 85 K for guessing their median. Many of the published ones are only upper bounds, and one is disputed. On the old cases, which are no test of the changes, it grew the metal in 19 of the 24 that did (RPBE in 4, and rev-vdW-DF2 in 2 if every adsorbate crowds every other), and wrongly in 3 of the 11 that didn't. It was off by 78 K (16%; +58 K) in 18 lowest reported temperatures of growth, against 47 K for guessing, and by 267 K (50%; +255 K) in 8 of decomposition, or 126 K (24%; +37 K) with graphite, against 86 K. Temperatures outside 50 to 650 °C count as those ends, and without graphite 9 of the 15 precursors didn't decompose below 650 °C. Most of the processes that grew the metal burn the ligands of Ru, Rh or Ir, and none confirms the model's growth from a chloride, or of a silicide or an aluminide.", "Against the tabulated enthalpies of 26 whole reactions of 12 precursors (halides, carbonyls and RuO₄), for each molecule of precursor, the mean absolute error was 1.57 eV (47% of the mean size) in rev-vdW-DF2, 1.59 (47%) in r²SCAN+rVV10, 1.94 (57%) in optB88-vdW and 1.76 (52%) in RPBE. Every one was too far uphill in every method, so the methods' spread doesn't show this error. VASP repeated three of them in all but RPBE, and was a further 0.05 to 0.36 eV uphill (2% to 13% of the error). In rev-vdW-DF2, 93 differences between them of over 0.3 eV (5.1 on average) were 15% off, and 95% had the right sign. So rev-vdW-DF2 missed our pass mark (0.5 eV and 15%). For 3 that burn two precursors' ligands, the mean absolute error was 5.53 eV (8.9% of the mean size) in rev-vdW-DF2, 4.46 (7.1%) in r²SCAN+rVV10, 5.67 (9.1%) in optB88-vdW and 4.88 (7.8%) in RPBE. So rev-vdW-DF2 missed our pass mark (the same).", "Against 15 barriers of small molecules on Ru, Rh, Ir and NiAl, derived from measurements (three are those of functionals that match molecular beams, one of them RPBE), the mean absolute error was 0.41 eV (46% of the mean size) in rev-vdW-DF2, 0.50 (55%) in r²SCAN+rVV10, 0.35 (39%) in optB88-vdW and 0.16 (18%) in RPBE. On average rev-vdW-DF2 put the 7 from the gas 0.56 eV (77%) too low, the 5 splittings on the surface 0.29 eV (31%) too low and the 3 recombinations 0.28 eV (22%) too high. In rev-vdW-DF2, 29 differences between them of over 0.2 eV (0.87 on average) were 58% off, and 86% had the right sign. So rev-vdW-DF2 missed our pass mark (0.2 eV and 25%, with differences under 50% off and 85% right in sign). RPBE met it. Trends between faces are barely tested. No measured case had a halogen, a precursor or a large ligand, or was on Mo or a silicide.", "Against 9 binding energies of H, O and small molecules on Ru, Rh and Ir, derived from measurements, the mean absolute error was 0.33 eV (29% of the mean size) in rev-vdW-DF2, 0.49 (43%) in r²SCAN+rVV10, 0.33 (29%) in optB88-vdW and 0.29 (25%) in RPBE. In rev-vdW-DF2, all of them were too strong. RPBE's error is mostly that of NH₃ and two alkanes, which it binds too weakly or not at all. In rev-vdW-DF2, 7 differences between them of over 0.2 eV (0.61 on average) were 25% off, and 100% had the right sign. So rev-vdW-DF2 missed our pass mark (0.2 eV and 25%, with differences under 50% off and 85% right in sign). Trends between faces are barely tested. No measured case had a halogen, a precursor or a large ligand, or was on Mo or a compound."], "this_network": {"fragments": 102, "steps": {"with a saddle": 159, "with an estimated top": 1}, "layers": 18}, "how_steps_are_given": "Each functional's list is the reaction energy and the barrier (electronic, in eV), and log10 of the rate constant per second at 200, 300 and 400 °C. All are for the bare face, and count from reactants that lie apart, so crowding changes them. A rate is the constant times each reactant's coverage, and a landing's is for one site at its dose's pressure. The bonds and the prefactor are rev-vdW-DF2's, and the prefactor goes with the electronic barrier at 300 °C. The lists of fastest steps rank only scissions, chosen transfers and desorption, and not additions or most other reverse steps, which may be faster.", "cycle": {"simulation": "rev-vdW-DF2's at 400 °C", "outcome": "no growth of Ir, with solid C favoured", "route": "A closed route for one unit of film, which doesn't run at any useful rate. It's pieced together from the commonest steps in any of that simulation's cycles, with a preference for taking up a co-reactant and for ordinary by-products.", "net": {"reaction": "IrCp(CO)2(g) + 1/6 (CH3)3CNH2(g) → Ir(s) + CpH(g) + 1/6 CH3CCH(g) + 1/6 HCN(g) + 2 CO(g)", "electronic energy, and free energy at 200, 300 and 400 °C with each gas at 1 bar, in eV": {"rev-vdW-DF2": [2.08, 0.37, 0.05, -0.26], "r²SCAN+rVV10": [2.28, 0.57, 0.25, -0.06], "optB88-vdW": [1.99, 0.28, -0.04, -0.35], "RPBE": [2.05, 0.34, 0.02, -0.29]}, "agreement": "The functionals disagree on the sign at 300 °C, where they differ by up to 0.29 eV.", "by_other_methods": {"about": "Enthalpy at 298 K, partly from measurement. The gases and the solid's free atoms are in each method, in Gaussians, with rev-vdW-DF2's vibrations. The atoms condense by their elements' measured enthalpies of sublimation (CRC Handbook, 2000), and a compound forms from its elements in rev-vdW-DF2. It has no spin–orbit coupling, whose lowering of a heavy atom would put deposition further downhill. No rate or simulation uses it. Against the tabulated enthalpies of 12 reductions of gaseous halides and oxides by H₂, the mean absolute error was 0.46 eV (20% of the mean size) in ωB97M-V, 0.55 (23%) in ωB97M(2) and 0.35 (15%) in CCSD(T). So ωB97M-V missed our pass mark (0.5 eV and 15%). On the 26 reactions by which the slabs' methods were checked, the mean absolute error was 0.72 eV (21% of the mean size) in ωB97M-V, 0.85 (25%) in ωB97M(2) and 0.32 (9.4%) in CCSD(T). On the 3 that burn ligands, the mean absolute error was 1.68 eV (2.7% of the mean size) in ωB97M-V, 1.68 (2.7%) in ωB97M(2) and 0.32 (2.1%) in CCSD(T) (on the 1 that gave a value). No scored case had Rh or Ir.", "enthalpy_at_25_°C_eV": {"CCSD(T)": 1.72, "ωB97M-V": 1.51, "ωB97M(2)": 2.35}}}, "doses": [{"dose": "IrCp(CO)2", "sum": "IrCp(CO)2(g) + H* → Ir(s) + CpH(g) + 2 CO(g)", "steps": [{"step": "IrCp(CO)2(g) → IrCp(CO)2*", "rev-vdW-DF2": [-3.55, 0.0, 3.7, 3.6, 3.6], "r²SCAN+rVV10": [-4.08, 0.0, 3.7, 3.6, 3.6], "optB88-vdW": [-3.45, 0.0, 3.7, 3.6, 3.6], "RPBE": [-1.36, 0.0, 3.7, 3.6, 3.6]}, {"step": "IrCp(CO)2* → IrCp(CO)* + CO*", "rev-vdW-DF2": [-0.35, 0.32, 9.5, 10.2, 10.7], "r²SCAN+rVV10": [-0.42, 0.3, 9.7, 10.4, 10.9], "optB88-vdW": [-0.41, 0.27, 10.1, 10.7, 11.1], "RPBE": [-0.88, 0.0, 13.0, 13.1, 13.1], "bonds_at_the_saddle": "Ir–C 2.41 Å", "log10_prefactor": 13.0}, {"step": "IrCp(CO)* → Ir(Cp)* + CO*", "rev-vdW-DF2": [-0.37, 0.06, 12.0, 12.1, 12.2], "r²SCAN+rVV10": [-0.42, 0.03, 12.3, 12.3, 12.4], "optB88-vdW": [-0.39, 0.05, 12.1, 12.2, 12.3], "RPBE": [-0.55, 0.04, 12.2, 12.3, 12.3], "bonds_at_the_saddle": "Ir–C 2.47 Å", "log10_prefactor": 12.6}, {"step": "Ir(Cp)* → Ir* + (Cp)*", "note": "Its top is the highest of several saddles.", "rev-vdW-DF2": [0.58, 1.16, -0.8, 1.2, 2.6], "r²SCAN+rVV10": [0.58, 1.19, -1.2, 0.9, 2.3], "optB88-vdW": [0.65, 1.24, -1.7, 0.4, 1.9], "RPBE": [1.27, 1.9, -8.7, -5.4, -3.0], "bonds_at_the_saddle": "Ir–C 2.44 Å", "log10_prefactor": 11.4}, {"step": "(Cp)* + H* → CpH*", "rev-vdW-DF2": [0.36, 0.94, 3.0, 4.7, 5.9], "r²SCAN+rVV10": [0.46, 0.98, 2.5, 4.3, 5.6], "optB88-vdW": [0.29, 0.99, 2.5, 4.3, 5.6], "RPBE": [0.26, 0.93, 3.0, 4.8, 6.0], "bonds_at_the_saddle": "C–H 1.46 Å", "log10_prefactor": 13.0}, {"step": "CpH* → CpH(g)", "rev-vdW-DF2": [2.48, 2.48, -7.1, -2.6, 0.5], "r²SCAN+rVV10": [2.87, 2.87, -11.3, -6.1, -2.5], "optB88-vdW": [2.35, 2.35, -5.7, -1.5, 1.4], "RPBE": [0.99, 0.99, 8.7, 10.4, 11.6], "log10_prefactor": 19.2}, {"step": "CO* → CO(g)", "times": "2", "rev-vdW-DF2": [2.18, 2.18, -6.5, -2.7, 0.0], "r²SCAN+rVV10": [2.43, 2.43, -9.2, -4.8, -1.8], "optB88-vdW": [2.13, 2.13, -6.0, -2.3, 0.4], "RPBE": [1.8, 1.8, -2.5, 0.7, 2.9], "log10_prefactor": 16.5}, {"step": "Ir* → Ir(s)", "reaction_energy_eV": {"rev-vdW-DF2": -1.83, "r²SCAN+rVV10": -1.93, "optB88-vdW": -1.73, "RPBE": -1.72}}]}, {"dose": "(CH3)3CNH2", "sum": "1/6 (CH3)3CNH2(g) → 1/6 CH3CCH(g) + 1/6 HCN(g) + H*", "steps": [{"step": "(CH3)3CNH2(g) → (CH3)3CNH2*", "times": "1/6", "rev-vdW-DF2": [-1.57, 0.0, 5.0, 4.9, 4.9], "r²SCAN+rVV10": [-1.83, 0.0, 5.0, 4.9, 4.9], "optB88-vdW": [-1.62, 0.0, 5.0, 4.9, 4.9], "RPBE": [-0.43, 0.0, 4.1, 3.5, 3.2]}, {"step": "(CH3)3CNH2* → CH3C(CH2)(CH3)NH2* + H*", "times": "1/6", "rev-vdW-DF2": [-0.23, 0.63, 7.0, 8.0, 8.7], "r²SCAN+rVV10": [-0.35, 0.56, 7.8, 8.6, 9.2], "optB88-vdW": [-0.16, 0.75, 5.7, 6.9, 7.8], "RPBE": [0.06, 0.9, 4.2, 5.7, 6.7], "bonds_at_the_saddle": "C–H 1.48 Å", "log10_prefactor": 13.5}, {"step": "CH3C(CH2)(CH3)NH2* → CH3C(CH)(CH3)NH2* + H*", "times": "1/6", "rev-vdW-DF2": [-0.25, 0.37, 10.0, 10.5, 10.9], "r²SCAN+rVV10": [-0.32, 0.31, 10.6, 11.0, 11.3], "optB88-vdW": [-0.17, 0.47, 8.9, 9.6, 10.1], "RPBE": [-0.16, 0.46, 8.9, 9.7, 10.2], "bonds_at_the_saddle": "C–H 1.47 Å", "log10_prefactor": 13.7}, {"step": "CH3C(CH)(CH3)NH2* → CH3C(C)(CH3)NH2* + H*", "times": "1/6", "rev-vdW-DF2": [-0.16, 0.48, 9.4, 10.1, 10.6], "r²SCAN+rVV10": [-0.24, 0.44, 9.9, 10.5, 11.0], "optB88-vdW": [-0.09, 0.55, 8.7, 9.5, 10.1], "RPBE": [-0.1, 0.55, 8.7, 9.5, 10.1], "bonds_at_the_saddle": "C–H 1.50 Å", "log10_prefactor": 14.3}, {"step": "CH3C(C)(CH3)NH2* → CH3C(C)CH3* + NH2*", "times": "1/6", "rev-vdW-DF2": [-0.23, 0.98, 5.4, 7.0, 8.2], "r²SCAN+rVV10": [-0.32, 1.09, 4.2, 6.0, 7.4], "optB88-vdW": [-0.21, 0.89, 6.3, 7.8, 8.9], "RPBE": [-0.14, 0.89, 6.3, 7.8, 8.9], "bonds_at_the_saddle": "C–N 2.55 Å", "log10_prefactor": 15.6}, {"step": "CH3C(C)CH3* → CH3C(C)CH2* + H*", "times": "1/6", "rev-vdW-DF2": [-0.01, 0.75, 5.8, 7.0, 7.9], "r²SCAN+rVV10": [-0.07, 0.71, 6.2, 7.3, 8.1], "optB88-vdW": [0.05, 0.85, 4.7, 6.1, 7.1], "RPBE": [0.14, 0.89, 4.3, 5.7, 6.8], "bonds_at_the_saddle": "C–H 1.47 Å", "log10_prefactor": 13.6}, {"step": "CH3C(C)CH2* → CH3C(C)CH* + H*", "times": "1/6", "rev-vdW-DF2": [0.07, 0.68, 7.1, 8.2, 9.0], "r²SCAN+rVV10": [-0.04, 0.6, 7.9, 8.9, 9.5], "optB88-vdW": [0.15, 0.79, 5.9, 7.2, 8.1], "RPBE": [0.13, 0.74, 6.5, 7.7, 8.5], "bonds_at_the_saddle": "C–H 1.46 Å", "log10_prefactor": 14.2}, {"step": "CH3C(C)CH* → CH3C(C)C* + H*", "times": "1/6", "rev-vdW-DF2": [0.35, 0.85, 5.3, 6.7, 7.7], "r²SCAN+rVV10": [0.31, 0.83, 5.5, 6.9, 7.8], "optB88-vdW": [0.4, 0.94, 4.4, 5.9, 7.0], "RPBE": [0.4, 0.92, 4.6, 6.1, 7.1], "bonds_at_the_saddle": "C–H 1.54 Å", "log10_prefactor": 14.2}, {"step": "CH3C(C)C* → CH3CC* + C*", "times": "1/6", "rev-vdW-DF2": [0.09, 1.1, 2.5, 4.4, 5.9], "r²SCAN+rVV10": [-0.06, 1.11, 2.4, 4.4, 5.8], "optB88-vdW": [0.1, 1.1, 2.5, 4.4, 5.9], "RPBE": [0.11, 1.12, 2.3, 4.3, 5.7], "bonds_at_the_saddle": "C–C 2.18 Å", "log10_prefactor": 14.1}, {"step": "NH2* → NH* + H*", "times": "1/6", "rev-vdW-DF2": [-0.21, 1.04, 3.8, 5.5, 6.6], "r²SCAN+rVV10": [-0.25, 1.05, 3.7, 5.4, 6.6], "optB88-vdW": [-0.19, 1.1, 3.2, 5.0, 6.2], "RPBE": [-0.15, 1.13, 2.9, 4.7, 6.0], "bonds_at_the_saddle": "N–H 1.36 Å", "log10_prefactor": 14.6}, {"step": "NH* → H* + N*", "times": "1/6", "rev-vdW-DF2": [0.21, 1.19, 2.1, 4.1, 5.5], "r²SCAN+rVV10": [0.14, 1.21, 2.0, 4.0, 5.4], "optB88-vdW": [0.23, 1.24, 1.6, 3.7, 5.1], "RPBE": [0.23, 1.2, 2.1, 4.1, 5.5], "bonds_at_the_saddle": "N–H 1.41 Å", "log10_prefactor": 14.6}, {"step": "CH3CC* + H* → CH3CCH*", "times": "1/6", "rev-vdW-DF2": [-0.49, 0.76, 5.3, 6.6, 7.6], "r²SCAN+rVV10": [-0.39, 0.85, 4.3, 5.8, 6.9], "optB88-vdW": [-0.54, 0.78, 5.0, 6.4, 7.4], "RPBE": [-0.51, 0.72, 5.7, 7.0, 7.9], "bonds_at_the_saddle": "C–H 1.43 Å", "log10_prefactor": 13.3}, {"step": "CH3CCH* → CH3CCH(g)", "times": "1/6", "rev-vdW-DF2": [3.05, 3.05, -14.1, -8.6, -4.8], "r²SCAN+rVV10": [3.38, 3.38, -17.7, -11.6, -7.3], "optB88-vdW": [2.91, 2.91, -12.6, -7.4, -3.7], "RPBE": [2.09, 2.09, -3.9, -0.2, 2.4], "log10_prefactor": 18.2}, {"step": "C* + H* → CH*", "times": "1/6", "rev-vdW-DF2": [-0.47, 0.63, 6.5, 7.6, 8.4], "r²SCAN+rVV10": [-0.37, 0.68, 6.0, 7.2, 8.1], "optB88-vdW": [-0.5, 0.66, 6.2, 7.3, 8.2], "RPBE": [-0.54, 0.62, 6.6, 7.7, 8.5], "bonds_at_the_saddle": "C–H 1.53 Å", "log10_prefactor": 13.2}, {"step": "CH* + N* → HCN*", "times": "1/6", "rev-vdW-DF2": [0.89, 1.75, -5.2, -1.9, 0.4], "r²SCAN+rVV10": [0.99, 1.85, -6.3, -2.8, -0.4], "optB88-vdW": [0.82, 1.75, -5.2, -2.0, 0.3], "RPBE": [0.8, 1.7, -4.7, -1.5, 0.7], "bonds_at_the_saddle": "C–N 1.71 Å", "log10_prefactor": 13.5}, {"step": "HCN* → HCN(g)", "times": "1/6", "rev-vdW-DF2": [1.42, 1.42, 2.4, 5.0, 6.7], "r²SCAN+rVV10": [1.67, 1.67, -0.2, 2.8, 4.9], "optB88-vdW": [1.27, 1.27, 3.9, 6.2, 7.8], "RPBE": [0.67, 0.67, 10.3, 11.5, 12.3], "log10_prefactor": 17.4}]}]}, "competing_reactions": {"fastest_steps_of_each_reactant_and_ligand": {"IrCp(CO)2*": [{"step": "IrCp(CO)2* → IrCp(CO)* + CO*", "values": "as above"}, {"step": "IrCp(CO)2* → Ir(CO)2* + (Cp)*", "rev-vdW-DF2": [-0.21, 0.41, 9.0, 9.7, 10.2], "r²SCAN+rVV10": [-0.23, 0.41, 9.0, 9.7, 10.2], "optB88-vdW": [-0.23, 0.43, 8.7, 9.5, 10.0], "RPBE": [-0.46, 0.43, 8.7, 9.5, 10.0], "bonds_at_the_saddle": "Ir–C 2.40 Å", "log10_prefactor": 13.3}, {"step": "IrCp(CO)2* → Ir(cyclo[CCHCHCHCH])(CO)2* + H*", "rev-vdW-DF2": [-0.34, 0.69, 7.1, 8.2, 9.0], "r²SCAN+rVV10": [-0.44, 0.62, 7.9, 8.9, 9.5], "optB88-vdW": [-0.29, 0.8, 5.9, 7.3, 8.2], "RPBE": [-0.31, 0.69, 7.2, 8.3, 9.0], "bonds_at_the_saddle": "C–H 1.44 Å", "log10_prefactor": 14.3}, {"step": "IrCp(CO)2* → IrCp(CO)2(g)", "rev-vdW-DF2": [3.55, 3.55, -18.5, -11.9, -7.3], "r²SCAN+rVV10": [4.08, 4.08, -24.1, -16.6, -11.3], "optB88-vdW": [3.45, 3.45, -17.4, -11.0, -6.6], "RPBE": [1.36, 1.36, 4.8, 7.3, 9.1], "log10_prefactor": 19.3}], "(CH3)3CNH2*": [{"step": "(CH3)3CNH2* → CH3C(CH2)(CH3)NH2* + H*", "values": "as above"}, {"step": "(CH3)3CNH2* → (CH3)3CNH2(g)", "rev-vdW-DF2": [1.57, 1.57, 1.7, 4.4, 6.3], "r²SCAN+rVV10": [1.83, 1.83, -1.1, 2.1, 4.4], "optB88-vdW": [1.62, 1.62, 1.2, 4.0, 6.0], "RPBE": [0.43, 0.43, 13.0, 13.1, 13.1], "log10_prefactor": 18.2}], "(Cp)*": [{"step": "(Cp)* → cyclo[CCHCHCHCH]* + H*", "rev-vdW-DF2": [0.6, 1.15, 2.8, 4.7, 6.0], "r²SCAN+rVV10": [0.56, 1.15, 2.8, 4.7, 6.0], "optB88-vdW": [0.66, 1.21, 2.1, 4.1, 5.6], "RPBE": [0.68, 1.21, 2.2, 4.2, 5.6], "bonds_at_the_saddle": "C–H 1.57 Å", "log10_prefactor": 14.8}, {"step": "(Cp)* → CHCHCHCHCH*", "rev-vdW-DF2": [0.11, 1.13, 1.6, 3.7, 5.1], "r²SCAN+rVV10": [0.09, 1.17, 1.3, 3.4, 4.8], "optB88-vdW": [0.15, 1.19, 1.0, 3.2, 4.7], "RPBE": [0.19, 1.21, 0.9, 3.0, 4.5], "bonds_at_the_saddle": "C–C 2.02 Å", "log10_prefactor": 13.6}], "CO*": [{"step": "CO* → CO(g)", "values": "as above"}, {"step": "CO* → C* + O*", "rev-vdW-DF2": [1.25, 3.12, -20.5, -14.8, -10.8], "r²SCAN+rVV10": [1.18, 3.24, -21.8, -15.9, -11.8], "optB88-vdW": [1.36, 3.23, -21.7, -15.8, -11.7], "RPBE": [1.66, 3.49, -24.5, -18.1, -13.6], "bonds_at_the_saddle": "C–O 1.82 Å", "log10_prefactor": 12.6}]}, "the_precursor_alone": {"about": "One dose and purge of the precursor on the clean face at 400 °C, in rev-vdW-DF2's simulation.", "gases_given_off_less_taken_up_per_nm2": {"CO(g)": 8.4, "IrCp(CO)2(g)": -4.2, "H2(g)": 3.7, "CpH(g)": 0.31}, "left_on_each_nm2": {"CCHCHCHC*": 3.9}, "one_of_its_routes": "IrCp(CO)2(g) → Ir(s) + CCHCHCHC* + 2 CO(g) + H2(g)", "steps": [{"step": "IrCp(CO)2(g) → IrCp(CO)2*", "values": "as above"}, {"step": "IrCp(CO)2* → IrCp(CO)* + CO*", "values": "as above"}, {"step": "IrCp(CO)* → Ir(Cp)* + CO*", "values": "as above"}, {"step": "Ir(Cp)* → Ir* + (Cp)*", "values": "as above"}, {"step": "(Cp)* → cyclo[CCHCHCHCH]* + H*", "values": "as above"}, {"step": "cyclo[CCHCHCHCH]* → CHCHCHCHC*", "rev-vdW-DF2": [-0.77, 0.88, 4.1, 5.6, 6.8], "r²SCAN+rVV10": [-0.87, 0.86, 4.3, 5.9, 7.0], "optB88-vdW": [-0.73, 0.92, 3.6, 5.3, 6.5], "RPBE": [-0.75, 0.9, 3.9, 5.5, 6.7], "bonds_at_the_saddle": "C–C 2.00 Å", "log10_prefactor": 13.4}, {"step": "CHCHCHCHC* → CCHCHCHC* + H*", "rev-vdW-DF2": [-0.17, 0.52, 9.1, 9.9, 10.5], "r²SCAN+rVV10": [-0.21, 0.49, 9.4, 10.2, 10.7], "optB88-vdW": [-0.2, 0.55, 8.8, 9.7, 10.3], "RPBE": [-0.25, 0.49, 9.4, 10.1, 10.7], "bonds_at_the_saddle": "C–H 1.32 Å", "log10_prefactor": 14.4}, {"step": "CO* → CO(g)", "times": "2", "values": "as above"}, {"step": "2 H* → H2*", "rev-vdW-DF2": [0.96, 1.01, 4.0, 6.0, 7.3], "r²SCAN+rVV10": [1.18, 1.19, 2.2, 4.4, 6.0], "optB88-vdW": [0.88, 0.95, 4.7, 6.5, 7.8], "RPBE": [0.77, 0.93, 4.9, 6.7, 7.9], "bonds_at_the_saddle": "H–H 0.76 Å", "log10_prefactor": 14.9}, {"step": "H2* → H2(g)", "rev-vdW-DF2": [0.05, 0.05, 11.1, 11.0, 11.0], "r²SCAN+rVV10": [0.06, 0.06, 11.0, 10.9, 10.9], "optB88-vdW": [0.06, 0.06, 11.0, 10.9, 10.9], "RPBE": [-0.02, 0.0, 11.8, 11.6, 11.5], "log10_prefactor": 11.4}, {"step": "Ir* → Ir(s)", "values": "as above"}]}, "by_thermodynamics": {"about": "Each reactant's most favourable overall reaction by itself or with the film, whatever its rate, among the calculated solids and this network's gases, by rev-vdW-DF2's free energy at 300 °C.", "IrCp(CO)2": {"reaction": "IrCp(CO)2(g) → Ir(s) + 19/4 C(s) + CO2(g) + 5/4 CH4(g)", "electronic energy, and free energy at 200, 300 and 400 °C with each gas at 1 bar, in eV": {"rev-vdW-DF2": [-3.67, -4.13, -4.22, -4.3], "r²SCAN+rVV10": [-3.79, -4.25, -4.34, -4.42], "optB88-vdW": [-3.68, -4.13, -4.22, -4.31], "RPBE": [-2.6, -3.05, -3.14, -3.23]}, "agreement": "The functionals agree on the sign at 300 °C, where they differ by up to 1.20 eV, or 30% of its mean size."}, "(CH3)3CNH2": {"reaction": "(CH3)3CNH2(g) → 5/4 C(s) + 1/2 N2(g) + 11/4 CH4(g)", "electronic energy, and free energy at 200, 300 and 400 °C with each gas at 1 bar, in eV": {"rev-vdW-DF2": [-0.53, -2.19, -2.48, -2.77], "r²SCAN+rVV10": [-0.49, -2.15, -2.44, -2.73], "optB88-vdW": [-0.62, -2.29, -2.58, -2.87], "RPBE": [-0.92, -2.58, -2.88, -3.17]}, "agreement": "The functionals agree on the sign at 300 °C, where they differ by up to 0.44 eV, or 17% of its mean size."}}, "decomposition_in_the_gas": {"method": "Single points in Gaussian bases in our DFT code, on PBE0-D3(BJ) structures, for the single steps that a search with the learned potential OrbMol-v2 found likeliest. Saddles have transition-state theory's rates, and bonds that break without one a ceiling, from rejoining at every collision. The rates are for 10 Pa of the vapour in 100 Pa of N2, and are forward ones alone, so less is lost where the products rejoin. Surfaces, chains and routes of several steps aren't counted, and can be far faster. Against 5 measured rates of silanes' and aluminium alkyls' eliminations at high pressure, the rates were off by a mean factor of 18.1 in ωB97M-V, 19.8 in PBE0-D3(BJ) and 86.0 in r²SCAN-D4. As free-energy barriers, in ωB97M-V, 8 differences between them of over 0.2 eV (0.68 on average) were 29% off, and 100% had the right sign. So ωB97M-V missed our pass mark (tenfold, with differences under 50% off and 85% right in sign). No transition metal's rate was checked, nor the slowing at low pressure. These rates aren't in the simulation.", "IrCp(CO)2": {"fastest_at_400_°C": "IrCp(CO)2 → IrCp(CO) + CO", "doubts": ["Some of these results are doubtful; see the notes after them."], "log10 of a ceiling on the calculated channels' forward rate per second at 200, 300 and 400 °C": {"ωB97M-V": [-11.3, -6.1, -2.4], "PBE0-D3(BJ)": [-14.3, -8.5, -4.5], "r²SCAN-D4": [-14.4, -8.6, -4.6], "ωB97M(2)": [-14.0, -8.3, -4.4], "CCSD(T)": [-12.7, -7.2, -3.4]}, "notes_on_the_results": {"doubts": ["The fastest channel, IrCp(CO)2 → IrCp(CO) + CO, needs a change of spin, so its real rate may be lower by many powers of ten."]}}, "(CH3)3CNH2": {"fastest_at_400_°C": "(CH3)3CNH2 → CH3C(CH3)NH2 + CH3", "log10 of a ceiling on the calculated channels' forward rate per second at 200, 300 and 400 °C": {"ωB97M-V": [-17.9, -11.6, -7.0], "PBE0-D3(BJ)": [-16.1, -9.9, -5.6], "r²SCAN-D4": [-13.8, -7.9, -3.9], "ωB97M(2)": [-18.6, -12.3, -7.6], "CCSD(T)": [-18.3, -11.8, -7.1]}}}}, "simulated_growth": {"about": "Simulated every 25 °C. Growth is the metal's atoms a nm² in the last cycle, and counts from 0.15. It's unlimited, as in chemical vapour deposition, if it's over 30 or if a dose of the precursor by itself still deposits over a quarter as much after 200 to 1,900 s of it, on the shared steps, which lack any traps or routes that this cycle's add. That deposit may then still be changing, by tenfold or more. What one reactant deposits otherwise is named at about that share, and etching is a net loss of the metal. Such rates assume an endless supply of gas. Self-limited growth needn't be saturated, since the cycle may clear the residues that stop a reactant by itself. A window is where growth is self-limited, the metal's share of the deposit is within 9 at.% of the film's, the precursor doesn't go on depositing with its residues, and no foreign solid is named. One is named only if it's favoured at the end of every dose (in unlimited growth, of the precursor's), among the elements and the incomplete set of compounds, nearly all binary, that were calculated. The face also has to hold over one atom a nm² of each of its foreign elements, even if only in whole ligands, so a solid may be favoured within a window too. Of several, the one that gains most for each of its atoms is named, though another may be more stable. All four functionals put every checked deposition from a halide, a carbonyl or RuO4 too far uphill, by about half of its enthalpy's mean size, so a lack of growth, or etching, may be false even where they agree.", "doubt": "As the precursor lands, a ligand already lets go of much of its hold on the metal, so its binding includes that, and its first barriers aren't those of the whole molecule. Whether a search finds such a form is partly chance, and can make similar precursors' binding differ by over 2 eV. The precursor's carbon has no sink in the model's main runs, so any that stays shuts the face, and limits the growth by assumption. A lack of deposition by the precursor alone, or a window's upper end, is therefore no sign that it's stable. In the other limit, if its carbon can also become graphite with no barrier, which may be too easy, the precursor alone first goes on depositing at 450 °C in rev-vdW-DF2. Only bare C atoms and chains become graphite, so any other fragments can jam the face, and delay that by over 100 K.", "rev-vdW-DF2": {"outcomes": {"50 to 650 °C": "no growth of Ir, with solid C favoured"}, "°C": [100, 150, 200, 250, 300, 350, 400], "Ir in a cycle": [0.0073, 0, 0, 0, 0, 0, 0], "Ir from the precursor alone, with no sink for its carbon": [0, 0.024, 0, 0, 0, 0, 0], "Ir from the precursor alone, if its residues can form solids, and its carbon graphite, with no barrier": [0, 0.024, 0, 0, 0, 0, 0], "still_changing_in_the_last_cycle": "125 °C", "earlier_cycles_that_did_grow_where_the_last_doesn't,_if_ten_or_more": {"150 °C": 12}, "C left in broken ligands by its first dose": [8.5, 6.3, 13, 19, 19, 19, 19], "at_400_°C_where_the_cycles_give_no_growth": {"left_on_each_nm2": {"CCHCHCHC*": 3.2, "CCHCHC*": 0.76}, "most_limiting_step": "None was confirmed. Making CCHCHCHC* → CHCHCHC* + C* ten times faster both ways raises the growth a few cycles later from 2.9e-08 to 0.0027, the most of 33 tried that pile up no residue, but that gain fades. Over the last 20 of 200 more cycles the mean growth is 1.4e-07 with that haste, and 1.1e-10 without. No other step was followed so long."}}, "r²SCAN+rVV10": {"outcomes": {"50 °C": "no growth of Ir", "75 to 650 °C": "no growth of Ir, with solid C favoured"}, "°C": [100, 150, 200, 250, 300, 350, 400], "Ir in a cycle": [0, 0.0079, 0, 0, 0, 0, 0], "Ir from the precursor alone, with no sink for its carbon": [0, 0.024, 0, 0, 0, 0, 0], "Ir from the precursor alone, if its residues can form solids, and its carbon graphite, with no barrier": [0, 0.024, 0, 0, 0, 0, 0], "still_changing_in_the_last_cycle": "150 °C", "C left in broken ligands by its first dose": [5.2, 5.3, 6.8, 19, 19, 19, 19], "at_400_°C_where_the_cycles_give_no_growth": {"left_on_each_nm2": {"CCHCHCHC*": 3.6, "CCHCHC*": 0.34}, "most_limiting_step": "None was confirmed. Making CCHCHCHC* → CHCHCHC* + C* ten times faster both ways raises the growth a few cycles later from 0.00011 to 0.0027, the most of 18 tried that pile up no residue, but that gain fades. Over the last 20 of 200 more cycles the mean growth is 0.00018 with that haste, and 9.3e-05 without. No other step was followed so long."}}, "optB88-vdW": {"outcomes": {"50 °C": "no growth of Ir", "75 to 650 °C": "no growth of Ir, with solid C favoured"}, "°C": [100, 150, 200, 250, 300, 350, 400], "Ir in a cycle": [0, 0.022, 0, 0, 0, 0, 0], "Ir from the precursor alone, with no sink for its carbon": [0, 0.019, 0, 0, 0, 0, 0], "Ir from the precursor alone, if its residues can form solids, and its carbon graphite, with no barrier": [0, 0.019, 0, 0, 0, 0, 0], "still_changing_in_the_last_cycle": "150 °C", "earlier_cycles_that_did_grow_where_the_last_doesn't,_if_ten_or_more": {"175 °C": 11}, "C left in broken ligands by its first dose": [2.9, 2.2, 2.5, 17, 19, 19, 19], "at_400_°C_where_the_cycles_give_no_growth": {"left_on_each_nm2": {"CCHCHCHC*": 3.6, "CCHCHC*": 0.35}}}, "RPBE": {"outcomes": {"50 to 75 °C": "no growth of Ir", "100 to 600 °C": "no growth of Ir, with solid C favoured", "625 to 650 °C": "self-limited growth, with solid C favoured"}, "°C": [100, 150, 200, 250, 300, 350, 400], "Ir in a cycle": [0, 0, 0, 0.0097, 0, 0, 0], "Ir from the precursor alone, with no sink for its carbon": [0, 0, 0, 0, 0.0099, 0.014, 0], "Ir from the precursor alone, if its residues can form solids, and its carbon graphite, with no barrier": [0, 0, 0, 0, 0.01, 0.017, 2.1], "still_changing_in_the_last_cycle": "275 and 600 to 625 °C", "C left in broken ligands by its first dose": [0, 0, 0, 0.023, 0.49, 5.5, 13], "at_400_°C_where_the_cycles_give_no_growth": {"left_on_each_nm2": {"CCHCHC*": 4.4}, "most_limiting_step": "None was found within a few cycles, but making 2 CH* → C2H2* ten times faster both ways helps later. Over the last 20 of 200 more cycles the mean growth is 9.9e-06 with that haste, and 5.1e-06 without. No other step was followed so long."}}, "rev-vdW-DF2, if every adsorbate crowds every other": {"50 °C": "no growth of Ir", "75 to 650 °C": "no growth of Ir, with solid C favoured"}}, "one_simulated_cycle": {"about": "Cycle 100 of rev-vdW-DF2's simulation at 400 °C, on each nm². Only the largest amounts are given.", "doses": [{"dose": "IrCp(CO)2", "gases_given_off_less_taken_up": {}, "left_after_its_purge": {"CCHCHCHC*": 3.2, "CCHCHC*": 0.76}}, {"dose": "(CH3)3CNH2", "gases_given_off_less_taken_up": {}, "left_after_its_purge": {"CCHCHCHC*": 3.2, "CCHCHC*": 0.76}}]}, "simulated_window_up_to_400_°C": {"rev-vdW-DF2": "none", "r²SCAN+rVV10": "none", "optB88-vdW": "none", "RPBE": "none", "agreement": "No functional has one.", "rev-vdW-DF2, if every adsorbate crowds every other": "none"}}